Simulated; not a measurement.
{"formula": "Cs3VO2(SO4)2", "space_group": "P2/c", "property": "band gap under pressure", "method": {"name": "r²SCAN, from cells of slightly less and more volume with the shape and atoms relaxed, at 0 K", "program": "dft", "known_error": "In our tests of r²SCAN on nine mostly stiff crystals without moments, the gap's dE/d ln V was on average 1.0 eV from the measured one and its dE/dP 7 meV per GPa, though a soft crystal's error per GPa can be many times that."}, "notes": ["The remaining notes are on the crystal's structure and ground state.", "In a chromate or an alkali metal's vanadate, the gap in r²SCAN can be too wide, as four were by 15 to 23% in our tests."], "caution": "Some of these results are doubtful; see the notes after them.", "values": {"gap_slope_with_pressure_meV_per_GPa": 36.5, "gap_slope_with_log_volume_eV": -0.66, "least_direct_gap_slope_with_log_volume_eV": -0.65, "hydrostatic_bulk_modulus_GPa": 18.0}, "structure": {"cell": {"a": 12.153, "b": 8.791, "c": 12.681, "beta": 110.1}, "sites": [["Cs", "2e", 0, 0.1164, 0.25], ["Cs", "2f", 0.5, 0.3144, 0.25], ["Cs", "4g", 0.0127, 0.2858, 0.9523], ["Cs", "4g", 0.3817, 0.151, 0.8554], ["V", "4g", 0.3229, 0.3231, 0.4746], ["S", "4g", 0.1835, 0.4859, 0.2983], ["S", "4g", 0.238, 0.0252, 0.5611], ["O", "4g", 0.1338, 0.4133, 0.1893], ["O", "4g", 0.1524, 0.397, 0.3876], ["O", "4g", 0.1582, 0.001, 0.1239], ["O", "4g", 0.1511, 0.355, 0.7973], ["O", "4g", 0.191, 0.039, 0.9475], ["O", "4g", 0.2401, 0.2009, 0.5492], ["O", "4g", 0.3157, 0.4675, 0.3459], ["O", "4g", 0.3576, 0.0252, 0.1222], ["O", "4g", 0.3961, 0.1921, 0.4374], ["O", "4g", 0.4109, 0.4154, 0.5797]], "relaxed_in": "r²SCAN", "starting_structure": "a calculated one from the Materials Cloud three-dimensional crystals database, as copied in the data set Massive Atomic Diversity"}, "ground_state": {"method": "r²SCAN", "program": "dft", "energy_above_hull_meV_per_atom": 6, "band_gap_eV": 3.46, "magnetic_order": "none"}, "notes_on_the_results": {"notes": ["With 2% less and more volume (steps of 0.02 in ln V), and the shape and atoms relaxed, the pressure changes by +0.38 and −0.34 GPa, which is a bulk modulus of 18.0 GPa. Each 1% of volume changes a by 0.29%, b by 0.53% and c by 0.28%, and the angles too.", "The r²SCAN gap changes by +14 meV when squeezed and by −13 meV when stretched, so dE/d ln V is −0.66 eV and dE/dP is 36.5 meV per GPa.", "The gap stays direct, so the least direct gap has nearly the same slope.", "Its elastic constants didn't settle whether the structure is mechanically stable, and these results are for it with its symmetry kept.", "A slope of under 1 eV in the volume is within the method's error, so even its sign is unsure."]}, "run_times": {"this_property": ["r²SCAN relaxation in a fixed cell, 7 runs (64 atoms, 36 k-points): from 2.4 min (4 steps) to 4.9 min (8 steps) on 16 vCPUs (Intel Xeon), summing to 22 min.", "r²SCAN single point with band energies, 3 runs (64 atoms, 12 k-points, bands at 33 k-points): 35 s to 1.9 min each on 16 vCPUs, summing to 3.4 min.", "Together these used 6.9 vCPU-hours."]}}